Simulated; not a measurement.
{"formula": "La2ZnTe", "space_group": "Cmcm", "property": "relaxed structure and formation energy", "method": {"name": "r²SCAN+rVV10", "program": "dft"}, "notes": ["A learned potential took the relaxation's first steps, and DFT finished it. No distortion of lower symmetry was looked for, except any that an order of spins or orbitals brings, so the crystal may be unstable against one.", "The values with spin–orbit coupling rest on a further run, with no atom moved and the spins started along c. All the others leave it out.", "The hull is built from a list of measured and predicted phases of these elements, in the same method. Most of those were relaxed by a learned potential and then loosely by DFT, which in a few left the potential's cell as it was.", "The states at the Fermi level are averaged over about 0.1 eV.", "A label such as La1 counts that element's sites, in the structure's order.", "The formation energy is relative to double hcp La, hcp Zn and trigonal Te.", "Our list of phases has no other structure of this formula, so none was compared.", "r²SCAN+rVV10 can give a metal moments that are too large, or that the real one lacks, and can choose the wrong order."], "values": {"formation_energy_eV_per_atom": -1.013, "energy_above_hull_meV_per_atom": 68, "cohesive_energy_eV_per_atom": 4.17, "band_gap_eV": 0.0, "states_at_fermi_level_per_eV_per_atom": 0.65, "unenhanced_sommerfeld_coefficient_mJ_per_K2_per_mol_of_atoms": 1.54, "density_g_per_cm3": 6.28, "volume_Å3_per_atom": 31.13, "magnetic_order": "antiferromagnetic", "kind_of_order_is_decided_in_this_method": true, "net_moment_μB_per_formula_unit": 0.0, "formation_energy_with_spin_orbit_eV_per_atom": -1.011, "band_gap_with_spin_orbit_eV": 0.0, "states_at_fermi_level_with_spin_orbit_per_eV_per_atom": 0.65, "dimensions_of_bonding": 3, "is_polar": false, "nearest_neighbours_Å": {"Zn–Zn": 2.89, "La–Te": 3.21, "La–Zn": 3.24}, "neighbours": {"La1": "6 Zn (4 at 3.24 and 2 at 3.28 Å), 1 Te at 3.25 Å and 2 La at 3.81 Å", "La2": "5 Te (4 at 3.21 and 1 at 3.27 Å) and 1 Zn at 3.41 Å", "Zn": "2 Zn at 2.89 Å (104° apart) and 7 La (4 at 3.24, 2 at 3.28 and 1 at 3.41 Å)", "Te": "6 La (4 at 3.21, 1 at 3.25 and 1 at 3.27 Å) [TeLa₆ octahedron, angles 81 to 99°]"}, "lowest_mixture_of_other_formulas": [{"formula": "LaTe", "space_group": "Fm-3m", "share_of_atoms": 0.5, "formation_energy_eV_per_atom": -1.842, "structure_is_from": "the Materials Project"}, {"formula": "LaZn", "space_group": "Pm-3m", "share_of_atoms": 0.5, "formation_energy_eV_per_atom": -0.319, "structure_is_from": "the Materials Project"}], "energy_above_that_mixture_meV_per_atom": 68}, "structure": {"cell": {"a": 4.43, "b": 24.702, "c": 4.552}, "sites": [["La", "4c", 0, 0.0619, 0.25], ["La", "4c", 0, 0.3259, 0.25], ["Zn", "4c", 0, 0.4641, 0.25], ["Te", "4c", 0, 0.1935, 0.25]], "relaxed_in": "r²SCAN+rVV10", "before_relaxation": {"source": "a calculated one from the Alexandria database", "space_group": "Cmcm", "cell": {"a": 4.402, "b": 24.87, "c": 4.62}, "sites": [["La", "4c", 0, 0.0625, 0.25], ["La", "4c", 0, 0.3225, 0.25], ["Zn", "4c", 0, 0.4628, 0.25], ["Te", "4c", 0, 0.1923, 0.25]]}}, "notes_on_the_results": {"notes": ["Through its 1 Te, La1 shares corners with 5 La (La–Te–La 81 to 180°). Through its 5 Te, La2 shares edges with 8 La, and corners with 9 La (La–Te–La 81 to 180°). That count leaves out Zn."], "on_the_method": {"known_error": "On compounds with a large volume per atom in our tests, it missed measured formation enthalpies by 0.06 eV per atom and volumes by 1.7% on average. Its competing phases and elements may have used any of our builds. Put on one zero, their energies agreed within 0.13 meV per atom in nine of ten, but about one magnetic run in fifty ended in another state."}}, "run_times": {"relaxation_and_ground_state": ["The learned potential PET-MAD, first guess at the structure, which DFT may not use (8 atoms): 17 s on 4 vCPUs (Intel Xeon).", "r²SCAN+rVV10 single point, 4 runs (8 atoms): from 11 s (160 k-points, light settings) to 2.8 min (160 k-points, spin-polarised, light settings) on 4 vCPUs (AMD EPYC), summing to 3.9 min.", "r²SCAN+rVV10 single point, 9 runs (spin-polarised): from 11 s to 45 s (both of those: 16 atoms, 80 k-points, light settings) on 16 vCPUs (AMD EPYC), summing to 4.3 min.", "r²SCAN+rVV10 relaxation, 2 runs (spin-polarised, 5 steps): 24 s (8 atoms, 160 k-points) and 74 s (16 atoms, 216 k-points) on 16 vCPUs.", "r²SCAN+rVV10 single point with band energies (16 atoms, 216 k-points, bands at 114 k-points, spin-polarised): 74 s on 16 vCPUs (AMD EPYC).", "r²SCAN+rVV10 single point with density of states (16 atoms, 50 k-points, 400-point k-mesh for the density of states, spin-polarised): 38 s on 16 vCPUs (AMD EPYC).", "r²SCAN+rVV10+SOC single point with density of states (16 atoms, 50 k-points, 400-point k-mesh for the density of states): 3.0 min on 16 vCPUs (AMD EPYC).", "Together these used 3.2 vCPU-hours."]}}